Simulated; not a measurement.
{"formula": "SrNbO3", "space_group": "Pm-3m", "property": "core-level shift in X-ray photoemission", "of": {"line": "Nb 3d", "reference": "niobium, in space group 229"}, "method": {"name": "r²SCAN without spin–orbit coupling, with a core electron lifted to the Fermi level on one atom in a supercell of 40 atoms, and the valence electrons relaxed (ΔSCF). Our own script subtracts the reference crystal's result", "program": "VASP 6.6.1", "known_error": "In our tests on 43 lines of metals it missed the measured shifts by 0.3 eV on average, and Pd's and Pt's in intermetallics were about 0.6 too high."}, "notes": ["A positive shift is a higher binding energy than the reference's. The initial-state part is from the level's depth in the ground state, and the screening part is positive where the hole is screened less well than in the reference. Satellites, vibrations and surfaces are left out.", "The level's depth is from the crystal's own cell, and the screening part from two runs of the supercell with the same settings, with the hole and without. There the hole's atom is a species of its own, and the others may have softer PAW files.", "The reference was calculated at its measured structure.", "The remaining notes are on the crystal's structure and ground state.", "A measured crystal that otherwise matches it is reported with a distortion to a lower symmetry, which the calculated one lacks."], "structure": {"cell": {"a": 4.038}, "sites": [["Sr", "1a", 0, 0, 0], ["Nb", "1b", 0.5, 0.5, 0.5], ["O", "3c", 0, 0.5, 0.5]], "relaxed_in": "r²SCAN", "starting_structure": "a calculated one from the Materials Project"}, "values": {"binding_energy_from_the_fermi_level_eV": 204.66, "binding_energy_shift_eV": 2.36, "initial_state_part_eV": 2.85, "screening_part_eV": -0.49, "counted_from": "the Fermi level", "reference_counted_from": "the Fermi level"}, "ground_state": {"method": "r²SCAN", "program": "our DFT code", "energy_above_hull_meV_per_atom": 4, "magnetic_order": "none"}, "run_times": {"this_property": ["VASP, r²SCAN ground state with its core levels, 2 runs: 19 s (1 atom, 23×23×23 k-mesh) and 26 s (5 atoms, 1,372 k-points) on 16 vCPUs.", "VASP, r²SCAN ΔSCF core-level binding energy from a ground state and a core-hole run, 2 runs: 3.8 min (40 atoms, 54 k-points) and 7.2 min (27 atoms, 4×4×4 k-mesh) on 16 vCPUs (AMD EPYC).", "Together these used 3.2 vCPU-hours.", "Its runs, timed or not, include those on its reference."]}}